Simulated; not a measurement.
{"formula": "CoRuF6", "space_group": "R-3", "property": "surface energy and band edges", "of": {"face": "(0 0 0 1)", "termination": "half a plane of Co, with 3 F at 1.16 Å beneath it as cut"}, "method": {"name": "r²SCAN+U (U = 2.3 eV on Co) on a slab", "program": "dft", "known_error": "Magnets with a gap are untested, and on ten faces of other crystals ionisation energies were on average 0.8 eV too low in r²SCAN and 0.4 eV off in HSE06, and up to 1.7 and 1.1 too low. No slab in those tests had a U."}, "notes": ["The slab was started in the crystal's magnetic order, and no other was tried at the face.", "The band edges are the crystal's own, and leave out the face's states in the gap.", "The moments are sizes, for each element's outermost atoms, however deep those lie. Each is within a sphere whose radius is about 0.4 of its atom's shortest bond, so a change in that bond at the face changes the value by that alone.", "The cut leaves half of one plane on each side, and a face that ends in a whole plane can have very different values.", "The cut breaks 13.7 Co–F (2.01 to 2.05 Å) bonds per nm², for the two new faces together.", "The slab is bare and stoichiometric. A learned potential (PET-OMat) chose its cut and starting positions, from which r²SCAN+U relaxed it, with its middle held. A reconstruction may have been missed.", "The remaining notes are on the crystal's structure and ground state.", "r²SCAN+U can choose the wrong magnetic order, or give one to a crystal that really has none."], "caution": "Some of these results are doubtful; see the notes after them.", "structure": {"cell": {"a": 5.019, "c": 13.707}, "sites": [["Co", "3a", 0, 0, 0], ["Ru", "3b", 0, 0, 0.5], ["F", "18f", 0.0125, 0.3645, 0.2487]], "relaxed_in": "r²SCAN+U (U = 2.3 eV on Co)", "starting_structure": "a calculated one, made by putting other elements into a structure from the Materials Project or the Crystallography Open Database and relaxing it with the learned potential PET-OMat", "slab": {"atoms": 80, "thickness_A": 22.8, "surface_cell": {"a": 5.01, "b": 8.7, "gamma": 90.3}}}, "values": {"surface_energy_J_per_m2": 0.56, "ionisation_energy_eV": 7.68, "electron_affinity_eV": 7.02, "gap_at_face_eV": 0.31, "filled_surface_states_above_valence_top_eV": 0.35, "tensile_surface_stress_averaged_over_directions_N_per_m": -1.0, "outer_atoms_move_out_from_slab_middle_A": {"Co": -2.05}, "moment_within_spheres_of_topmost_atoms_μB": {"Co": 2.6, "Ru": 1.07}, "their_moment_within_spheres_in_the_crystal_μB": {"Co": 2.62, "Ru": 1.16}}, "ground_state": {"method": "r²SCAN+U", "program": "dft", "energy_above_hull_meV_per_atom": 0, "magnetic_order": "antiferromagnetic"}, "notes_on_the_results": {"notes": ["Those differ slightly, which adds to the error of any difference between the runs, and can by itself fail a check.", "Relaxing forms new Co–F bonds of 2.10 Å in place of severed ones.", "It moves Co atoms by up to 2.1 Å, so the values are of a face that has rearranged, and may no longer end as it was cut.", "A calculation of the band edges in HSE06 failed.", "In the slab's middle, the orbitals that have a U started from the crystal's own filling. Near its faces they went on from a thinner slab's, which had started from that too. The free atoms were slightly shaken. Some or all of the outer Co ions ended in another filling than the crystal's. The outer ions' other fillings weren't searched, and one may lie lower.", "The remaining notes are on the crystal's structure and ground state.", "In its magnetic order, a distortion strains the crystal by up to 0.5% and shifts atoms by up to 0.03 Å, which is averaged out in the structure that is given.", "The crystal has moments on Ru, which has no U, and in our tests on such compounds the gap in r²SCAN+U was typically a third of HSE06's.", "The ground state leaves out spin–orbit coupling, which is strong on Ru, and can change or remove the moments, and with them the order and any gap."]}, "run_times": {"this_property": ["The learned potential PET-OMat, first guess at the structure, which DFT may not use (16 atoms): 7 s on 4 vCPUs (AMD EPYC).", "The learned potential PET-OMat, screening and relaxations of candidate slabs, 4 runs: from 2.1 min (at most 96 atoms, 1 face) to 7.3 min (at most 96 atoms, 13 faces) on 16 vCPUs (AMD EPYC), summing to 16 min.", "r²SCAN+U relaxation in a fixed cell, 9 runs (spin-polarised): from 43 s (16 atoms, 180 k-points, 7 steps) to 14 min (80 atoms, 40 k-points, cell with vacuum, 7 steps) on 16 vCPUs, summing to 44 min.", "r²SCAN+U single point, 11 runs (spin-polarised): from 11 s (16 atoms, 192 k-points) to 25 min (80 atoms, 77 k-points, cell with vacuum) on 16 vCPUs, summing to 37 min.", "r²SCAN+U single point with band energies, 3 runs (spin-polarised): from 18 s (16 atoms, 96 k-points, bands at 1 k-point) to 11 min (80 atoms, 77 k-points, bands at 29 k-points, cell with vacuum) on 16 vCPUs, summing to 18 min.", "r²SCAN+U single point with band energies (16 atoms, 32 k-points, bands at 1 k-point, spin-polarised): 30 s on 4 vCPUs (Intel Xeon).", "HSE06 single point (16 atoms, 32 k-points, spin-polarised): 22 s on 16 vCPUs (AMD EPYC).", "HSE06 single point, with its SCF unconverged, 2 runs (12 k-points, spin-polarised, cell with vacuum): 1.7 min (32 atoms) and 23 min (48 atoms) on 16 vCPUs.", "HSE06 single point (32 atoms, 12 k-points, spin-polarised, cell with vacuum): 32 min on 16 vCPUs (AMD EPYC).", "r²SCAN+U relaxation in a fixed cell, with its SCF unconverged (48 atoms, 15 k-points, spin-polarised, cell with vacuum): 17 min on 16 vCPUs (Intel Xeon).", "r²SCAN+U relaxation in a fixed cell (48 atoms, 15 k-points, spin-polarised, cell with vacuum, 8 steps): 68 min on 32 vCPUs (Intel Xeon).", "HSE06 single point, unfinished (48 atoms, 12 k-points, spin-polarised, cell with vacuum): 20 h on 16 vCPUs (Intel Xeon).", "Together these used 407 vCPU-hours.", "These runs were for 3 cuts of its faces together."]}}